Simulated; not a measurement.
{"formula": "Ca2SiSe4", "space_group": "P2_1/m", "property": "band gap under pressure", "method": {"name": "r²SCAN+rVV10, from cells of slightly less and more volume with the shape and atoms relaxed, at 0 K", "program": "dft", "known_error": "In our tests of r²SCAN on nine mostly stiff crystals without moments, the gap's dE/d ln V was on average 1.0 eV from the measured one and its dE/dP 7 meV per GPa, though a soft crystal's error per GPa can be many times that."}, "notes": ["The remaining notes are on the crystal's structure and ground state.", "The gap in r²SCAN+rVV10 is typically 20 to 30% too narrow, by our tests."], "caution": "Some of these results are doubtful; see the notes after them.", "values": {"gap_slope_with_pressure_meV_per_GPa": -83.8, "gap_slope_with_log_volume_eV": 3.35, "least_direct_gap_slope_with_log_volume_eV": -0.02, "hydrostatic_bulk_modulus_GPa": 39.9}, "structure": {"cell": {"a": 6.718, "b": 6.89, "c": 7.949, "beta": 107.34}, "sites": [["Ca", "2e", 0.2286, 0.25, 0.0568], ["Ca", "2e", 0.2432, 0.25, 0.5605], ["Si", "2e", 0.7641, 0.25, 0.1929], ["Se", "2e", 0.5764, 0.25, 0.3854], ["Se", "2e", 0.5821, 0.25, 0.9057], ["Se", "4f", 0.0068, 0.0015, 0.747]], "relaxed_in": "r²SCAN+rVV10", "starting_structure": "a calculated one from the Alexandria database"}, "ground_state": {"method": "r²SCAN+rVV10", "program": "dft", "energy_above_hull_meV_per_atom": 50, "band_gap_eV": 2.26, "magnetic_order": "none"}, "notes_on_the_results": {"notes": ["With 2% less and more volume (steps of 0.02 in ln V), and the shape and atoms relaxed, the pressure changes by +0.84 and −0.76 GPa, which is a bulk modulus of 39.9 GPa. Each 1% of volume changes a by 0.27%, b by 0.42% and c by 0.30%, and the angles too.", "The r²SCAN+rVV10 gap changes by −70 meV when squeezed and by +64 meV when stretched, so dE/d ln V is 3.35 eV and dE/dP is −83.8 meV per GPa.", "The least direct gap changes by −1 meV when squeezed and by −2 meV when stretched, so its dE/d ln V is −0.02 eV and its dE/dP is 0.4 meV per GPa. The two sides differ, so that slope is rough.", "A small strain leads to a lower energy, so the structure may be unstable, and these results are for it with its symmetry kept.", "A slope of under 1 eV in the volume is within the method's error, so even its sign is unsure.", "The remaining notes are on the crystal's structure and ground state.", "Another structure of this formula, one from the Materials Project in space group Pnma, lies 41 meV per atom below the crystal."]}, "run_times": {"this_property": ["r²SCAN+rVV10 relaxation in a fixed cell, 7 runs (14 atoms, 120 k-points): from 18 s to 43 s (both of those: 5 steps) on 16 vCPUs (Intel Xeon), summing to 3.0 min.", "r²SCAN+rVV10 single point with band energies, 3 runs (14 atoms, 24 k-points, bands at 50 k-points): 7 to 10 s each on 16 vCPUs (Intel Xeon), summing to 26 s.", "Together these used 55 vCPU-minutes."]}}